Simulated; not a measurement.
{"material": "amorphous Al₆₆Li₃₄ oxide", "family": "silicate glasses and oxynitrides", "design": {"base": "Al", "second": "Li", "second_percent": 34, "third": null, "third_percent": 0, "fourth": null, "fourth_percent": 0, "nitrogen": 0}, "nominal_atomic_percent": {"Al": 30.56, "Li": 15.74, "O": 53.7}, "method": "One cell of this glass, which learned potentials quenched from the melt and DFT then relaxed. One cell's values scatter about the glass's. Springs kept the hot anions from pairing. So fast a quench leaves more disorder than a real glass has, and the composition may really crystallise or unmix. VASP then calculated the cells in r²SCAN+rVV10 at one k-point, without spin. A cell counts as relaxed if no force is over 0.15 eV/Å. A learned potential proposes how the ions follow a strain or a field, and directions in which it slides are pinned. That can leave one cell's modulus a fifth too high. The moduli are Voigt's averages, an upper bound. Neighbours are counted within 1.32 times the cation's usual distance to its three nearest anions, and their means are over the cations. The mean bond length averages each kind of bond's median. The formation energy is from the elements' crystals and molecules, whose runs had their own cutoff and k-meshes, with no correction. The electrons' responses are plain r²SCAN's. The spectrum is of independent electrons on a finer mesh, with the empty bands raised by HSE06's shift. Tauc's line is fitted where α is 30,000 to 200,000 per cm, and no gap is given where it ends well below the cells' lowest transitions. The index is at 633 nm, from ε∞ in a finite field, with that spectrum's dispersion.", "check_against_measurements": {"summary": "Against measurements on dense films and bulk glasses of oxides and oxynitrides, this method's mean error, and its root-mean-square error in a change, were: density 1% low and 5% (45 cases); Young's modulus 18% low and 21% (29 cases); index 1% high and 3% (34 cases); dielectric constant κ 3% low and 37% (76 cases); Tauc gap 13% low and 23% (31 cases, and 1 with no value). Over amorphous materials of all sorts, they were 1% high and 2% for 50 bond lengths, and 1% high and 13% for 53 coordination numbers. No formation energy or thermal conductivity was compared.", "properties": {"density": {"bar": "met", "least_change_taken_as_resolved": "12%"}, "Young's modulus": {"bar": "missed, with an error in a change of 21% (23% among films), against a bar of 11% and 64% for predicting no change", "least_change_taken_as_resolved": "26%"}, "refractive index": {"bar": "missed, with an error in a change of 4.1% among films, against a bar of 3.5% and 19% for predicting no change", "least_change_taken_as_resolved": "7%"}, "dielectric constant κ": {"bar": "missed, with an error in a change of 37% (45% among films), against a bar of 15% and 90% for predicting no change", "least_change_taken_as_resolved": "57%"}, "Tauc gap": {"bar": "missed, with an error in a change of 23%, against a bar of 9% and 39% for predicting no change", "least_change_taken_as_resolved": "26%"}, "mean bond length": {"bar": "missed, with an error in a change of 2.7% among films, against a bar of 2% and 22% for predicting no change", "least_change_taken_as_resolved": "4%"}, "mean coordination number": {"bar": "missed, with an error in a change of 13% (15% among films), against a bar of 10% and 69% for predicting no change", "least_change_taken_as_resolved": "17%"}}}, "atoms_in_the_cell": {"Al": 30, "Li": 16, "O": 53}, "density_g_per_cm3": 2.692, "youngs_modulus_gpa": 115.552, "mean_coordination": 4.174, "mean_bond_length_angstrom": 1.859, "formation_energy_ev_per_atom": -3.013, "static_dielectric_constant": 7.466, "refractive_index": 1.621, "tauc_gap_ev": 5.597, "bulk_modulus_gpa": 90.226, "shear_modulus_gpa": 44.907, "electronic_dielectric_constant": 2.587, "hse06_gap_between_levels_at_gamma_ev": 5.339, "failures": [], "structure_from_the_learned_potential": {"cubic_cell_side_angstrom": 10.277, "positions_angstrom": {"Al": [[4.157, 6.619, 7.217], [3.064, 9.387, 6.362], [0.504, 3.655, 2.432], [3.297, 3.073, 3.869], [2.791, 8.476, 9.478], [6.958, 6.845, 2.448], [0.786, 6.817, 1.32], [7.622, 4.782, 8.74], [1.865, 7.84, 4.075], [6.307, 6.678, 5.395], [6.96, 0.336, 9.215], [3.083, 3.919, 0.965], [0.576, 3.466, 5.402], [5.686, 2.86, 10.264], [5.972, 9.34, 6.355], [8.542, 2.508, 0.38], [3.463, 0.099, 3.196], [1.112, 9.662, 1.505], [1.453, 1.594, 7.487], [10.083, 0.108, 9.59], [5.375, 8.922, 0.87], [5.691, 1.678, 4.871], [5.156, 5.925, 0.079], [6.519, 4.037, 5.901], [2.249, 5.807, 9.009], [1.136, 6.204, 6.541], [4.283, 5.688, 3.17], [9.555, 7.227, 9.056], [7.852, 9.317, 4.311], [4.627, 1.64, 7.587]], "Li": [[8.921, 2.48, 7.792], [8.685, 5.386, 6.532], [8.634, 2.029, 4.591], [8.447, 8.862, 1.207], [8.057, 8.337, 7.464], [8.958, 5.332, 1.029], [0.495, 3.297, 9.816], [8.761, 5.006, 3.842], [9.84, 1.045, 2.623], [4.548, 8.217, 3.95], [6.665, 3.79, 2.878], [6.403, 0.753, 1.934], [0.751, 8.762, 7.237], [3.435, 3.819, 6.624], [2.685, 1.342, 9.905], [0.217, 0.491, 5.429]], "O": [[6.358, 0.03, 4.841], [4.084, 2.589, 0.539], [8.142, 6.434, 8.326], [7.731, 8.349, 2.868], [4.494, 0.116, 6.703], [1.6, 9.633, 10.074], [6.971, 2.805, 4.522], [9.772, 10.14, 1.082], [9.992, 3.191, 3.912], [7.362, 8.173, 5.656], [1.12, 8.153, 2.473], [4.745, 9.498, 2.406], [4.124, 6.329, 9.005], [6.851, 9.653, 7.805], [8.507, 1.205, 9.381], [1.037, 7.671, 5.6], [0.649, 6.436, 8.253], [4.276, 9.178, 9.886], [2.848, 8.177, 7.691], [6.098, 4.551, 9.712], [6.8, 9.859, 0.504], [9.63, 8.939, 8.547], [0.087, 5.047, 5.866], [1.612, 0.056, 6.655], [5.642, 6.749, 3.672], [2.076, 7.043, 0.079], [4.157, 5.29, 1.399], [2.98, 9.228, 4.527], [2.686, 5.556, 7.132], [6.945, 2.44, 1.151], [5.972, 7.224, 0.945], [8.825, 3.997, 9.745], [3.043, 2.206, 7.922], [9.11, 0.222, 4.255], [7.641, 5.296, 2.277], [0.081, 2.224, 6.528], [2.031, 4.346, 9.928], [4.657, 4.143, 3.814], [4.213, 1.536, 3.876], [2.287, 3.217, 5.249], [7.483, 5.4, 5.151], [9.988, 2.579, 1.328], [2.964, 6.575, 3.768], [0.366, 5.334, 2.08], [5.388, 5.493, 6.487], [5.235, 2.676, 6.299], [4.891, 7.893, 6.106], [9.537, 7.155, 0.501], [7.63, 3.826, 7.288], [1.982, 0.523, 2.439], [5.786, 1.681, 8.929], [0.747, 1.538, 9.076], [2.274, 3.427, 2.455]]}}, "structure_relaxed_by_dft": {"cubic_cell_side_angstrom": 10.294, "positions_angstrom": {"Al": [[4.162, 6.626, 7.229], [3.071, 9.401, 6.378], [0.512, 3.662, 2.438], [3.302, 3.066, 3.863], [2.789, 8.506, 9.496], [6.972, 6.854, 2.45], [0.793, 6.829, 1.321], [7.63, 4.792, 8.753], [1.862, 7.862, 4.076], [6.305, 6.679, 5.398], [6.966, 0.334, 9.227], [3.086, 3.937, 0.96], [0.585, 3.466, 5.404], [5.693, 2.868, 10.274], [5.979, 9.349, 6.363], [8.559, 2.509, 0.376], [3.47, 0.092, 3.214], [1.115, 9.694, 1.513], [1.456, 1.597, 7.502], [10.099, 0.113, 9.611], [5.385, 8.934, 0.878], [5.702, 1.679, 4.879], [5.164, 5.94, 0.075], [6.53, 4.041, 5.912], [2.25, 5.829, 9.014], [1.13, 6.21, 6.544], [4.289, 5.694, 3.17], [9.566, 7.238, 9.072], [7.858, 9.326, 4.323], [4.633, 1.638, 7.597]], "Li": [[8.949, 2.496, 7.825], [8.7, 5.391, 6.539], [8.651, 2.024, 4.642], [8.466, 8.88, 1.216], [8.067, 8.347, 7.473], [8.982, 5.328, 1.028], [0.494, 3.318, 9.825], [8.78, 5.013, 3.852], [9.863, 1.075, 2.656], [4.518, 8.191, 3.956], [6.678, 3.791, 2.88], [6.44, 0.763, 1.932], [0.759, 8.764, 7.259], [3.465, 3.844, 6.622], [2.694, 1.368, 9.916], [0.234, 0.486, 5.439]], "O": [[6.377, 0.035, 4.86], [4.091, 2.608, 0.536], [8.151, 6.445, 8.342], [7.742, 8.356, 2.879], [4.503, 0.111, 6.715], [1.604, 9.667, 10.096], [6.982, 2.809, 4.536], [9.79, 10.174, 1.09], [10.02, 3.176, 3.913], [7.358, 8.179, 5.662], [1.127, 8.171, 2.469], [4.736, 9.488, 2.418], [4.133, 6.331, 9.014], [6.859, 9.668, 7.814], [8.514, 1.2, 9.402], [1.039, 7.679, 5.603], [0.641, 6.451, 8.255], [4.285, 9.186, 9.907], [2.855, 8.194, 7.71], [6.108, 4.562, 9.73], [6.808, 9.877, 0.505], [9.644, 8.954, 8.575], [0.089, 5.046, 5.866], [1.621, 0.053, 6.682], [5.653, 6.745, 3.672], [2.07, 7.068, 0.065], [4.158, 5.312, 1.398], [2.979, 9.245, 4.546], [2.683, 5.574, 7.141], [6.957, 2.445, 1.141], [5.991, 7.235, 0.942], [8.836, 3.996, 9.747], [3.048, 2.204, 7.943], [9.126, 0.21, 4.279], [7.66, 5.305, 2.281], [0.091, 2.23, 6.535], [2.033, 4.37, 9.943], [4.655, 4.144, 3.806], [4.223, 1.533, 3.887], [2.298, 3.221, 5.248], [7.488, 5.406, 5.16], [10.004, 2.604, 1.325], [2.987, 6.613, 3.767], [0.381, 5.347, 2.093], [5.383, 5.492, 6.487], [5.246, 2.675, 6.311], [4.893, 7.899, 6.115], [9.56, 7.157, 0.5], [7.64, 3.833, 7.302], [1.985, 0.528, 2.465], [5.794, 1.683, 8.94], [0.732, 1.549, 9.084], [2.281, 3.434, 2.451]]}}, "run_times": ["melt and quench on the learned potential PET-MAD-S 1.6 (with VASP's single points, to correct its pressure), 6 runs (99 to 100 atoms): 3,180 to 6,664 s each on 4 vCPUs (AMD EPYC, Intel Xeon).", "r²SCAN+rVV10 relaxation in VASP, 6 runs (99 to 100 atoms): 237 to 460 s each on 16 vCPUs (AMD EPYC, Intel Xeon).", "r²SCAN response to a field in VASP, 4 runs (99 to 100 atoms): 668 to 732 s each on 16 vCPUs (AMD EPYC, Intel Xeon).", "r²SCAN+rVV10 force constants in VASP, 4 runs (99 to 100 atoms): 411 to 648 s each on 16 vCPUs (AMD EPYC, Intel Xeon).", "r²SCAN+rVV10 elastic constants in VASP, 6 runs (99 to 100 atoms): 568 to 1,520 s each on 16 vCPUs (AMD EPYC).", "HSE06 levels in VASP, 4 runs (99 to 100 atoms): 69 to 131 s each on 16 vCPUs (AMD EPYC, Intel Xeon).", "r²SCAN optical spectrum in VASP, 4 runs (99 to 100 atoms): 365 to 570 s each on 16 vCPUs (AMD EPYC, Intel Xeon)."]}